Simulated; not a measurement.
{"film": "amorphous In–Ga oxide (In:Ga = 1:5)", "defect": "one N in place of an O", "series": "N atoms in place of O in amorphous In–Ga oxide (In:Ga = 1:5), from site to site", "method": "Plane-wave PAW DFT in our DFT code, at the one k-point (¼, ¼, ¼) and at the film's own fixed lattice. r²SCAN found the structures, with the middle of a smooth cutoff at 330 eV in the searches and then at 540 eV. HSE06, DD-PBE0 and HISS are single points at those structures, at 510 eV. DD-PBE0 has 1/ε∞ = 0.298 of exact exchange, by the film's calculated ε∞, and HISS is a double range-separated hybrid. An even number of electrons was relaxed without spin, and then tested for a lower magnetic state in r²SCAN, but not in the hybrids. \"HSE06, relaxed\" is no single point, but has each structure converged again in HSE06. At each charge DFT relaxed starting structures about the site. Where a first round of those gave a form of the wanted sort, with an even number of electrons, a learned potential proposed more. The lowest form of that sort was taken, which needn't be the lowest in the cell. Where hops were searched, it then settled, step by step, into any lower minimum that it reaches with its charge kept, either over less than 0.2 eV or, if that minimum is no hop away, by a way no higher than its lowest hop. The film wasn't annealed about it. At −1 it's the ion N³⁻ at the chosen O's site, or within 2.5 Å of it. At 0 that N has one hole, and at +1 it's bonded to a neighbouring O, wherever the two then lie. A lone N with two holes, or one that is bonded to several O, wasn't searched. A single hole counts as trapped if two atoms have at least 0.45 of its spin in r²SCAN, by Hirshfeld's moments. r²SCAN tends to spread a hole, and to distort the film too little about it. It may find none where a hybrid would, and the hybrids' single points may bind one too weakly. That, or a missed form, would make the correlation energy U too low. A formation energy has the Fermi level at the same method's conduction edge, counts N from ½N₂ and O from ½O₂ at rest, and has Kumagai and Oba's correction for a charge's images. A level (q/q′) is the Fermi level at which those charges' lowest forms tie. Unless they say otherwise, levels are counted from the same method's conduction edge in the perfect cell, with its atoms at rest, so a positive one is in the band. The valence edge is that cell's highest filled level, and a level under it means that the holes would rather be in the band. Two charges' forms may lie at different places, and what is calculated from both then includes the energy of that move. The edges are from a 2×2×2 mesh through Γ. Electrons that spread over more than a quarter of the atoms are the band's, and give no value. Atoms' charges and spins, lengths and harmonic wavenumbers are r²SCAN's, the last with all but the defect's own atoms held. A free energy adds the ideal gases, those atoms' modes and an O₂'s spin states, less the chosen O's three modes for each O of the film that those atoms include or replace, and no other change in the film's vibrations or edges. To see whether the glass itself had relaxed, each of r²SCAN's forms was undone and relaxed, which can miss a gain. A form one hop away wasn't, and may include one. It's the end of a hop that was recorded, and others may end lower. In, Ga and Zn count as bonded to O, F or N within 2.65, 2.35 and 2.5 Å, and to Cl within 0.35 more. Two anions are bonded within 2.1 Å, or 2.3 with Cl. A metal's count of O leaves out an added O₂. Its bond to O is broken or made if it passes that length by 0.15 Å on both sides. Coordinates are in Å from the middle of the defect's anions, or from the O that has most of a lone hole, as are a form's distances to the chosen site and to other forms. The film's change leaves out any atom that is added or taken out, with its bonds.", "film's_making": "The film is modelled by 8 cubic, periodic and stoichiometric cells of 180 atoms, with no surface and no hydrogen of their own. A learned potential cooled each from a melt, at 10 K/ps from 1,900 to 700 K, at no pressure. r²SCAN relaxed the cells to zero pressure, though a cube keeps a shear stress of about 1 GPa, and aged them: it put a vacancy (neutral, and +2) or a proton at each O, or a hydride beside each metal atom, relaxed, undid that and relaxed again, and kept any form that was over 0.04 eV lower with no O–O or metal–metal bond. A wider search can still find lower ones. A sputtered or ALD film isn't made so, and its structure may differ.", "known_errors": "At 30 sites of ten such defects in three compositions, r²SCAN's search was repeated with up to twice the starts and other random shakes. Of their 55 forms, 51 kept their energy within 0.05 eV. The other four differed by 0.3 to 0.5 eV (20 to 35% of r²SCAN's mean gap), two each way, so a search can miss a lower form. In cells four times as large, relaxed again in r²SCAN at the lower cutoff and with no new search, 55 formation energies moved by 0.13 eV, and 39 levels by 0.12 (root mean squares; both about 9% of that gap). Those of charged added O, of two holes and of two trapped electrons moved by up to 0.5. At the same structures, 16 r²SCAN levels differed in VASP by 0.04 eV, and 47 formation energies by 0.08 (root mean squares; 3 and 6% of that gap). From each method's conduction edge, 27 two-electron levels of added O, and of N, F or Cl in an O's place, lay on average 0.60 eV higher in r²SCAN than in the RPA with G₀W₀'s edge, and 0.42 higher in HSE06 (20 and 14% of G₀W₀'s gap). DD-PBE0's and HISS's differed from the RPA's by 2 and 4% of it (root mean squares).", "lab_check": "No energy or level of this defect in an amorphous film was compared with a measurement, so those and their trends with composition are unchecked. In crystals, the enthalpies of making Zn₃N₂, GaN and InN from their metals' oxides and N₂, with O₂ given off, were compared with measured ones, at 298 K and with r²SCAN's harmonic modes. HSE06's were 8% too low (0.39 eV for each N; a root mean square), which misses our bar of 0.2 eV, DD-PBE0's 8%, r²SCAN's 6% and HISS's 3%. HSE06's changes between metals were off by 22% of the measured changes, within our bar of 50%. In crystalline ZnO, the (0/−1) level's depth under the conduction edge was compared with a measured optical threshold. HSE06's was 45% too shallow (0.95 eV), which misses our bar of 0.3 eV, r²SCAN's 72%, DD-PBE0's 30% and HISS's 27%, though a threshold can overstate a level's depth. There HSE06 puts most of the neutral form's hole on N, as is observed. The level's change between oxides is unchecked. HSE06's gap of amorphous InGaZnO₄ is 21% under measured ones, and DD-PBE0's and HISS's are 8 to 9% over.", "cell": {"atoms": "In12 Ga60 O108", "side_Å": 12.97, "film's_density_g/cm³": 5.5}, "site": "cell 1, site 81 (InGa3), an O that was chosen at random, apart from its cell's others", "that_O_in_the_perfect_film": {"its_metals_(and_how_many_O_each_has)": "Ga at 1.91 Å (4 O), Ga at 2.06 Å (5 O), Ga at 2.07 Å (5 O), In at 2.33 Å (6 O)", "Bader_charge_e": -1.33, "electron's_potential_energy_over_the_mean_at_O_eV": -0.27, "atoms_within_3.5_Å_of_it_xyz": "O 0.00 0.00 0.00; Ga -1.52 -1.14 0.08; Ga 0.45 1.36 1.49; Ga 0.37 1.29 -1.58; In 1.61 -1.55 -0.66; O 0.69 2.48 -0.08; O 1.94 0.30 -1.77; O -0.44 -2.62 -0.24; O -1.30 1.90 1.68; O -0.83 0.41 -2.79; O 0.73 0.19 2.90; O -2.18 -1.00 1.83; O -2.65 -0.76 -1.35; O 1.94 -2.52 1.14"}, "cell's_gap_eV": {"r²SCAN": 2.09, "HSE06": 3.2, "DD-PBE0": 4.38, "HISS": 4.18, "HSE06, relaxed": 3.23}, "calculated_static_permittivity_in_the_correction": 11.8, "charges": [{"charge": "+1", "starting_structures": "33", "it_is": "N bonded to an O", "bonds": ["O–N at 1.562 Å"], "its_anions": [{"atom": "O", "its_metals_(and_how_many_O_each_has)": "Ga at 1.98 Å (4 O), In at 2.15 Å (5 O), Ga at 2.19 Å (6 O)", "Bader_charge_e": -0.91}, {"atom": "N", "its_metals_(and_how_many_O_each_has)": "Ga at 1.93 Å (3 O), Ga at 2.03 Å (4 O), Ga at 2.10 Å (4 O)", "Bader_charge_e": -0.97}], "from_the_chosen_site_Å": 1.47, "film's_change": {"furthest_move": "O by 0.70 Å", "move_over_0.5_Å": "2 O", "bonds_broken": "1 In–O"}, "atoms_within_3.5_Å_xyz": "O -0.35 0.50 0.49; N 0.35 -0.50 -0.49; Ga 1.58 0.48 0.90; Ga -0.78 -2.05 -0.60; O 1.69 1.66 -0.61; Ga 1.13 0.37 -2.16; In -0.56 2.37 -0.55; Ga -1.93 -0.32 1.76; O -1.39 -2.08 1.18; O 1.63 -0.73 2.28; O -3.08 -0.02 0.23; O -0.98 1.63 -2.44; O -1.82 -1.77 -2.11; O -2.24 1.47 2.11; Ga 0.44 -2.11 2.73", "its_own_atoms'_wavenumbers_cm⁻¹": [770, 685, 503, 436, 384, 309], "formation_energy_eV": {"r²SCAN": 6.2, "HSE06": 6.33, "DD-PBE0": 6.86, "HISS": 6.92, "HSE06, relaxed": 6.34}, "of_which_the_images'_correction_in_r²SCAN_eV": 0.12, "to_add_for_a_free_energy_eV": {"against": "1 bar of N₂ and 0.2 bar of O₂", "100 °C": -0.04}}, {"charge": "0", "starting_structures": "8, of which 1 shared their charge with a band, or had no bond to hold it", "its_anions": [{"atom": "N", "its_metals_(and_how_many_O_each_has)": "Ga at 1.92 Å (3 O), Ga at 2.00 Å (4 O), Ga at 2.03 Å (4 O), In at 2.62 Å (5 O)", "Bader_charge_e": -1.26, "spin": 0.65}], "atoms_with_at_least_0.1_of_the_hole's_spin": [{"atom": "N", "its_metals_(and_how_many_O_each_has)": "Ga at 1.92 Å (3 O), Ga at 2.00 Å (4 O), Ga at 2.03 Å (4 O), In at 2.62 Å (5 O)", "Bader_charge_e": -1.26, "spin": 0.65, "is_the_defect's_own_atom": true}, {"atom": "O", "its_metals_(and_how_many_O_each_has)": "Ga at 1.87 Å (4 O), Ga at 1.96 Å (6 O), In at 2.07 Å (5 O)", "Bader_charge_e": -1.26, "spin": 0.12, "from_the_first_Å": 2.63, "is_the_defect's_own_atom": false}], "from_the_chosen_site_Å": 0.23, "film's_change": {"furthest_move": "O by 0.13 Å"}, "atoms_within_3.5_Å_xyz": "N 0.00 0.00 0.00; Ga -1.44 -1.26 0.04; Ga 0.46 1.13 -1.59; Ga 0.65 1.22 1.49; O 0.84 2.42 -0.08; In 1.80 -1.76 -0.72; O -1.15 1.71 1.63; O -0.24 -2.68 -0.32; O 2.04 0.10 -1.78; O -0.70 0.26 -2.90; O -2.09 -1.20 1.80; O -2.53 -0.94 -1.44; O 0.88 0.06 2.94; In -1.37 3.13 0.15; O -1.75 2.43 -1.79", "formation_energy_eV": {"r²SCAN": 4.85, "HSE06": 4.95, "DD-PBE0": 4.97, "HISS": 5.06, "HSE06, relaxed": 4.94}}, {"charge": "−1", "starting_structures": "22", "it_is": "a nitride ion", "its_anions": [{"atom": "N", "its_metals_(and_how_many_O_each_has)": "Ga at 1.90 Å (3 O), Ga at 1.97 Å (4 O), Ga at 1.99 Å (4 O), In at 2.19 Å (5 O)", "Bader_charge_e": -1.6}], "from_the_chosen_site_Å": 0.1, "film's_change": {"furthest_move": "O by 0.19 Å"}, "atoms_within_3.5_Å_xyz": "N 0.00 0.00 0.00; Ga -1.55 -1.09 0.11; Ga 0.34 1.28 1.45; Ga 0.31 1.27 -1.51; In 1.52 -1.46 -0.60; O 0.58 2.60 -0.02; O 1.97 0.44 -1.78; O -0.65 -2.72 -0.14; O -1.39 1.92 1.73; O -0.92 0.48 -2.82; O 0.61 0.26 3.01; O -2.28 -0.99 1.88; O -2.72 -0.74 -1.33; O 1.88 -2.56 1.15", "its_own_atoms'_wavenumbers_cm⁻¹": [708, 588, 472], "highest_filled_Kohn–Sham_level,_where_it's_over_the_valence_edge_and_lies_at_the_defect,_from_the_conduction_edge_eV": {"HSE06": -2.72, "DD-PBE0": -3.86, "HISS": -3.6, "HSE06, relaxed": -2.77}, "formation_energy_eV": {"r²SCAN": 3.33, "HSE06": 3.04, "DD-PBE0": 2.58, "HISS": 2.81, "HSE06, relaxed": 3.01}, "of_which_the_images'_correction_in_r²SCAN_eV": 0.13, "to_add_for_a_free_energy_eV": {"against": "1 bar of N₂ and 0.2 bar of O₂", "100 °C": -0.04}}], "between_the_charges'_forms_in_r²SCAN_Å": {"+1 and 0": 1.3, "+1 and −1": 1.6, "0 and −1": 0.3}, "levels_from_the_conduction_edge_eV": {"(+1/−1)": {"r²SCAN": -1.43, "HSE06": -1.64, "DD-PBE0": -2.14, "HISS": -2.06, "HSE06, relaxed": -1.67}, "(+1/0)": {"r²SCAN": -1.34, "HSE06": -1.38, "DD-PBE0": -1.89, "HISS": -1.86, "HSE06, relaxed": -1.4}, "(0/−1)": {"r²SCAN": -1.52, "HSE06": -1.9, "DD-PBE0": -2.39, "HISS": -2.26, "HSE06, relaxed": -1.93}}, "those_levels_over_the_valence_edge_eV": {"(+1/−1)": {"r²SCAN": 0.66, "HSE06": 1.55, "DD-PBE0": 2.24, "HISS": 2.12, "HSE06, relaxed": 1.56}, "(+1/0)": {"r²SCAN": 0.74, "HSE06": 1.81, "DD-PBE0": 2.49, "HISS": 2.32, "HSE06, relaxed": 1.83}, "(0/−1)": {"r²SCAN": 0.57, "HSE06": 1.29, "DD-PBE0": 1.99, "HISS": 1.93, "HSE06, relaxed": 1.3}}, "correlation_energy_U,_the_second_electron's_level_less_the_first's_eV": {"r²SCAN": -0.18, "HSE06": -0.52, "DD-PBE0": -0.5, "HISS": -0.39, "HSE06, relaxed": -0.53}, "stablest_of_these_charges_at_the_conduction_edge,_before_any_hop": {"r²SCAN": "−1", "HSE06": "−1", "DD-PBE0": "−1", "HISS": "−1", "HSE06, relaxed": "−1"}, "those_methods_agree_on_it": true, "formation_energy_of_this_site's_bare_vacancy,_before_any_settling_elsewhere,_by_charge_eV": {"+2": {"r²SCAN": 3.86, "HSE06": 4.09, "DD-PBE0": 5.17, "HISS": 5.21, "HSE06, relaxed": 4.12}, "0": {"r²SCAN": 4.0, "HSE06": 3.76, "DD-PBE0": 3.84, "HISS": 4.08, "HSE06, relaxed": 3.76}}, "energy_of_filling_it_from_½N₂,_with_electrons_at_the_conduction_edge_eV": {"from charge 0 to −1": {"r²SCAN": -0.67, "HSE06": -0.72, "DD-PBE0": -1.26, "HISS": -1.27, "HSE06, relaxed": -0.75}, "from charge +2 to −1": {"r²SCAN": -0.53, "HSE06": -1.05, "DD-PBE0": -2.6, "HISS": -2.4, "HSE06, relaxed": -1.12}}, "note_on_the_runs": "A run of rough relaxations has up to four, with the time of all and the steps of the longest.", "run_times": ["rough r²SCAN relaxations of a search, in our DFT code, 26 runs (180 atoms): 105 to 1,779 s each on 4 vCPUs (AMD EPYC, Intel Xeon).", "relaxations with a learned potential, and not DFT, 2 runs (180 atoms): 7 to 8 s each on one shared H100.", "r²SCAN relaxation and single point, in our DFT code, 3 runs (180 atoms): 180 to 829 s each on 8 vCPUs (AMD EPYC, Intel Xeon).", "single points in HSE06, DD-PBE0, HISS, with the search for lower states, in our DFT code, 3 runs (180 atoms): 41 to 120 s each on one H100.", "HSE06 relaxation and single point, in our DFT code, 3 runs (180 atoms): 23 to 47 s each on one H100.", "r²SCAN force constants by finite differences, in our DFT code, 3 runs (180 atoms): 388 to 1,412 s each on 8 vCPUs (Intel Xeon).", "the molecule N₂ in each method, with its modes, in our DFT code (2 atoms): 297 s on 8 vCPUs (AMD EPYC).", "the molecule O₂ in each method, in our DFT code (2 atoms): 52 s on one H200.", "rough r²SCAN relaxations of a search, in our DFT code (180 atoms): 7 s on one H200.", "r²SCAN relaxation and single point, in our DFT code (180 atoms): 11 s on one H200.", "single points in HSE06, DD-PBE0, HISS, with the search for lower states, in our DFT code (180 atoms): 41 s on one H200.", "HSE06 relaxation and single point, in our DFT code (180 atoms): 24 s on one H200.", "single points in r²SCAN, HSE06, DD-PBE0, HISS, with the search for lower states, in our DFT code (180 atoms): 135 s on one H200.", "single points in HSE06, with the search for lower states, in our DFT code (180 atoms): 35 s on one H200."]}